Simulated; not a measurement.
{"formula": "CH10AlFN2O6P2", "space_group": "Cmcm", "property": "point defect", "of": {"defect": "O vacancy", "site": ["O", "16h", 0.0807, 0.1639, 0.5701]}, "method": {"name": "HSE06 supercell at one k-point, with the atoms held where r²SCAN+rVV10 left them after a search in PBEsol, and corrected for its size", "program": "VASP 6.6.1, with our DFT code for the band gap and the permittivities, and pydefect 0.10.1 for the correction", "known_error": "Seven anion vacancies' levels were 0.5 eV from measured ones on average."}, "notes": ["The remaining notes are on the crystal's structure and ground state.", "The gap in r²SCAN+rVV10 is typically 20 to 30% too narrow, by our tests."], "caution": "Some of these results are doubtful; see the notes after them.", "structure": {"cell": {"a": 16.613, "b": 7.374, "c": 7}, "sites": [["N", "8g", 0.1782, 0.238, 0.25], ["H", "8f", 0, 0.5167, 0.6261], ["H", "8g", 0.1764, 0.3792, 0.25], ["H", "8g", 0.2373, 0.1919, 0.25], ["H", "16h", 0.1477, 0.1944, 0.1301], ["Al", "4a", 0, 0, 0], ["C", "4c", 0, 0.5726, 0.25], ["P", "8g", 0.0885, 0.7166, 0.25], ["O", "8g", 0.1652, 0.6086, 0.25], ["O", "16h", 0.0807, 0.1639, 0.5701], ["F", "4c", 0, 0.0935, 0.25]], "relaxed_in": "r²SCAN+rVV10", "starting_structure": "a measured one from the Crystallography Open Database"}, "values": {"host_band_gap_eV": 7.34, "stable_charges": [2, 1, 0], "further_charges_may_be_stable": true, "transition_levels": [{"charges": "+2/+1", "above_valence_band_eV": 1.73, "below_conduction_band_eV": 5.6}, {"charges": "+1/0", "above_valence_band_eV": 2.76, "below_conduction_band_eV": 4.58}]}, "ground_state": {"method": "r²SCAN+rVV10", "program": "our DFT code", "energy_above_hull_meV_per_atom": 0, "magnetic_order": "none"}, "notes_on_the_results": {"notes": ["Charges from +2 to 0 were calculated, in a supercell of 92 atoms whose images lie 9.1 Å apart. There, at one mean-value k-point, away from Γ, VASP relaxed eight defect structures with PBEsol, and then, with r²SCAN+rVV10, the best at each charge that the defect held. A relaxation stops, often at its first step in the second functional, once it is predicted to gain under 4 meV more in the first or 8 meV in the second, and that gain is counted. One that runs out of steps may have up to 50 meV left. The size correction (after Kumagai and Oba) uses a static permittivity of 4.6 to 5.6 by axis. Of two sites it is on the one that is lowest at a charge of +2, by 0.49 eV in PBEsol. Its other charges were started only there, and on another site its levels may differ.", "VASP then ran HSE06 on three of the defect's structures and on the perfect cell, with the atoms held. Those are the states that were stable in r²SCAN or might become so, and the hybrid hasn't tested any other charge. The valence-band top is the perfect cell's highest level, moved by r²SCAN's step from its k-point to the true top, and the gap of 7.3 eV is HSE06's by our DFT code.", "As the Fermi level rises through the gap, the defect's charge goes from +2 to +1, then 0. (+2/+1) lies 1.73 eV above the valence-band top and 5.60 eV below the conduction-band bottom. (+1/0) lies 2.76 eV above the valence-band top and 4.58 eV below the conduction-band bottom. No negative state was found to be stable in the gap.", "Counting from the valence-band top, the study from r²SCAN+rVV10's energies, in the same gap, has (+2/+1) at 1.68 eV; (+1/0) at 2.76 eV.", "At a charge of +2, its nearest P (at first 1.54 Å away) moves about 0.65 Å outwards, its nearest H (at first 1.80 Å away) moves about 0.15 Å outwards, and its nearest Al (at first 1.87 Å away) moves about 0.2 Å outwards. At a charge of +1, with one unpaired electron and 81% of the atoms' spin on one P and two O, its nearest P (at first 1.54 Å away) moves about 0.1 Å outwards, its nearest H (at first 1.80 Å away) moves about 0.05 Å outwards, and its nearest Al (at first 1.87 Å away) moves about 0.25 Å outwards. At a charge of 0, its nearest P (at first 1.54 Å away) moves about 0.4 Å inwards, its nearest H (at first 1.80 Å away) moves by under 0.05 Å on average, and its nearest Al (at first 1.87 Å away) moves by under 0.05 Å on average.", "At a charge of +1, HSE06 leaves a force of 1.2 eV/Å, net of any in the perfect cell, on an atom, so that state might gain up to some tenths of an eV by relaxing.", "No run was made at a negative charge, since the search stops where PBEsol shows no level of the defect's own for more electrons, so such a state isn't ruled out.", "HSE06 often makes so wide a gap too narrow, by a few tenths of an eV or, in the widest, by over 2 eV, so levels may lie further from one edge or both than is given, and one just inside the true gap may be missed."]}, "run_times": {"this_property": ["Our DFT code, r²SCAN single point (46 atoms, 24 k-points): 11 s on 4 vCPUs (AMD EPYC).", "Our DFT code, r²SCAN single point (46 atoms, 90 k-points): 11 s on 16 vCPUs (AMD EPYC).", "Our DFT code, r²SCAN single point with band energies, 2 runs (46 atoms, 24 k-points): 8 s (bands at 18 k-points) and 11 s (bands at 33 k-points) on 16 vCPUs (AMD EPYC).", "Our DFT code, HSE06 single point with band energies (46 atoms, 3×3×3 k-mesh, bands at 2 k-points): 2.1 min on 16 vCPUs (AMD EPYC).", "Our DFT code, r²SCAN single point with band energies (46 atoms, 48 k-points, bands at 4 k-points): 8 s on 16 vCPUs (AMD EPYC).", "Our DFT code, r²SCAN DFPT Γ-point phonons, permittivity and Born charges with their ground state (46 atoms, 24 k-points, further k-points of its own for the field's response): 65 s on 16 vCPUs (AMD EPYC).", "pydefect, finite-size charge corrections, 9 runs: 2 to 3 s each on 4 vCPUs, summing to 20 s.", "Its runs, timed or not, include those on the perfect crystal, and the semilocal search for the defect's structures."]}}